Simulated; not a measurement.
{"series": "adsorption of a growth species, as the reaction changes (crystal: InN; face: (000-1)-2×2 with metal adatoms; cover: none)", "what_changes": "the reaction", "about": "These values are gathered from the members' own records, and the series may have further members that aren't given here. A pair of members is compared in the methods that have both. The methods disagree on it if two put it in opposite orders, each by more than any stated margin, and it's otherwise too close to tell if one is within that margin. Signs are counted likewise. A percentage is null where the mean size is within the margin. Agreement between methods doesn't show that they're right.", "quantities": [{"quantity": "the adsorption energy, in eV", "methods_and_checks": ["Plane-wave PAW DFT on slabs in the DFT code, with no zero-point terms. A learned potential proposed the structures, r²SCAN+rVV10 converged them, and any other method is a single point on those. This sort of step hasn't been checked against measurements. Where 17 of our saddles' energies from the gas were set against experiments, mostly for small molecules on silicon and metals, r²SCAN+rVV10 was off by 0.38 eV on average (70% of their mean size), and too low in 16. On the same structures the error was 0.30 eV (55%) in rev-vdW-DF2, 0.28 eV (51%) in RPBE. RPBE has no dispersion term, so can put a state that dispersion binds, as it does a large adsorbed molecule, far too high. The methods' agreement is therefore also counted without it."], "members": [{"member": "AlCH₃(g) → AlCH₃*", "note": "Its own record lists a doubt. It opens a bond of the surface's as it binds.", "r²SCAN+rVV10": -5.99, "HSE06-D3(BJ)": -6.18, "rev-vdW-DF2": -5.53, "RPBE": -5.07}, {"member": "GaCH₃(g) → GaCH₃*", "note": "Its own record lists a doubt. It opens a bond of the surface's as it binds.", "r²SCAN+rVV10": -4.14, "HSE06-D3(BJ)": -4.33, "rev-vdW-DF2": -3.67, "RPBE": -3.14}, {"member": "GaCl(g) → GaCl*", "note": "Its own record lists a doubt. It opens a bond of the surface's as it binds.", "r²SCAN+rVV10": -3.38, "HSE06-D3(BJ)": -3.65, "rev-vdW-DF2": -2.79, "RPBE": -2.27}, {"member": "GaH(g) → GaH*", "note": "Its own record lists a doubt. It opens a bond of the surface's as it binds.", "r²SCAN+rVV10": -4.16, "HSE06-D3(BJ)": -4.3, "rev-vdW-DF2": -3.67, "RPBE": -3.25}, {"member": "InCH₃(g) → InCH₃*", "note": "Its own record lists a doubt. It opens a bond of the surface's as it binds.", "r²SCAN+rVV10": -3.67, "HSE06-D3(BJ)": -3.8, "rev-vdW-DF2": -3.27, "RPBE": -2.69}], "agreement": {"margin": 0.03, "all methods but RPBE": {"on_each_member's_sign": {"agree": 5, "disagree": 0}, "on_each_pair's_order": {"agree": 9, "disagree": 0, "too_close_to_tell": 1}}, "all methods": {"on_each_member's_sign": {"agree": 5, "disagree": 0}, "on_each_pair's_order": {"agree": 9, "disagree": 0, "too_close_to_tell": 1}}, "HSE06-D3(BJ) against r²SCAN+rVV10": {"on_each_member's_sign": {"agree": 5, "disagree": 0}, "on_each_pair's_order": {"agree": 9, "disagree": 0, "too_close_to_tell": 1}, "mean_difference": -0.184, "mean_absolute_difference_as_percent_of_the_mean_size": 4.3, "mean_absolute_difference_in_changes_between_members_as_percent_of_their_mean_size": 5.8}, "rev-vdW-DF2 against r²SCAN+rVV10": {"on_each_member's_sign": {"agree": 5, "disagree": 0}, "on_each_pair's_order": {"agree": 9, "disagree": 0, "too_close_to_tell": 1}, "mean_difference": 0.482, "mean_absolute_difference_as_percent_of_the_mean_size": 11.3, "mean_absolute_difference_in_changes_between_members_as_percent_of_their_mean_size": 7.2}, "RPBE against r²SCAN+rVV10": {"on_each_member's_sign": {"agree": 5, "disagree": 0}, "on_each_pair's_order": {"agree": 9, "disagree": 0, "too_close_to_tell": 1}, "mean_difference": 0.984, "mean_absolute_difference_as_percent_of_the_mean_size": 23.1, "mean_absolute_difference_in_changes_between_members_as_percent_of_their_mean_size": 8.4}}}]}